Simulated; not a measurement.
{"series": "insertion in a surface bond, as the site's atoms change (reaction: SiH₂(g) + H* → SiH₃*; crystal: Ge; face: (001)-2×1; cover of the other sites: H)", "what_changes": "the site's atoms", "about": "These values are gathered from the members' own records, and the series may have further members that aren't given here. A pair of members is compared in the methods that have both. The methods disagree on it if two put it in opposite orders, each by more than any stated margin, and it's otherwise too close to tell if one is within that margin. Signs are counted likewise. A percentage is null where the mean size is within the margin. Agreement between methods doesn't show that they're right.", "quantities": [{"quantity": "the largest rise on the whole way from the reactants to the products, any desorption included, in eV", "methods_and_checks": ["Plane-wave PAW DFT on slabs in the DFT code, with no zero-point terms. A learned potential proposed the structures, r²SCAN+rVV10 converged them, and any other method is a single point on those. This sort of step hasn't been checked against measurements. Where 17 of our saddles' energies from the gas were set against experiments, mostly for small molecules on silicon and metals, r²SCAN+rVV10 was off by 0.38 eV on average (70% of their mean size), and too low in 16. On the same structures the error was 0.30 eV (55%) in rev-vdW-DF2, 0.28 eV (51%) in RPBE. RPBE has no dispersion term, so can put a state that dispersion binds, as it does a large adsorbed molecule, far too high. The methods' agreement is therefore also counted without it. A value “on a cluster” is a hybrid's on the slab, corrected to the named method on a cluster that is cut from it, and so isn't independent of that hybrid's."], "members": [{"member": "at a surface Ge atom", "note": "No saddle was found. Its own record lists a doubt.", "r²SCAN+rVV10": 0.0}, {"member": "at a surface Sn atom next to Ge", "note": "No saddle was found. Its own record lists a doubt.", "r²SCAN+rVV10": 0.0}]}, {"quantity": "the reaction energy, in eV", "methods_and_checks": ["Plane-wave PAW DFT on slabs in the DFT code, with no zero-point terms. A learned potential proposed the structures, r²SCAN+rVV10 converged them, and any other method is a single point on those. This sort of step hasn't been checked against measurements. Where 17 of our saddles' energies from the gas were set against experiments, mostly for small molecules on silicon and metals, r²SCAN+rVV10 was off by 0.38 eV on average (70% of their mean size), and too low in 16. On the same structures the error was 0.30 eV (55%) in rev-vdW-DF2, 0.28 eV (51%) in RPBE. RPBE has no dispersion term, so can put a state that dispersion binds, as it does a large adsorbed molecule, far too high. The methods' agreement is therefore also counted without it. A value “on a cluster” is a hybrid's on the slab, corrected to the named method on a cluster that is cut from it, and so isn't independent of that hybrid's."], "members": [{"member": "at a surface Ge atom", "note": "Its own record lists a doubt.", "r²SCAN+rVV10": -3.11, "CCSD(T) on a cluster": -2.88, "HSE06-D3(BJ)": -3.16, "rev-vdW-DF2": -2.87, "RPBE": -2.6, "ωB97M-V": -2.82}, {"member": "at a surface Sn atom next to Ge", "note": "Its own record lists a doubt.", "r²SCAN+rVV10": -3.15, "CCSD(T) on a cluster": -2.91, "HSE06-D3(BJ)": -3.19, "rev-vdW-DF2": -2.92, "RPBE": -2.71, "ωB97M-V": -2.85}], "agreement": {"margin": 0.03, "all methods but CCSD(T) on a cluster and RPBE": {"on_each_member's_sign": {"agree": 2, "disagree": 0}, "on_each_pair's_order": {"agree": 0, "disagree": 0, "too_close_to_tell": 1}}, "all methods": {"on_each_member's_sign": {"agree": 2, "disagree": 0}, "on_each_pair's_order": {"agree": 0, "disagree": 0, "too_close_to_tell": 1}}, "HSE06-D3(BJ) against r²SCAN+rVV10": {"on_each_member's_sign": {"agree": 2, "disagree": 0}, "on_each_pair's_order": {"agree": 0, "disagree": 0, "too_close_to_tell": 1}, "mean_difference": -0.045, "mean_absolute_difference_as_percent_of_the_mean_size": 1.4, "mean_absolute_difference_in_changes_between_members_as_percent_of_their_mean_size": 25.0}, "rev-vdW-DF2 against r²SCAN+rVV10": {"on_each_member's_sign": {"agree": 2, "disagree": 0}, "on_each_pair's_order": {"agree": 1, "disagree": 0}, "mean_difference": 0.235, "mean_absolute_difference_as_percent_of_the_mean_size": 7.5, "mean_absolute_difference_in_changes_between_members_as_percent_of_their_mean_size": 25.0}, "ωB97M-V against r²SCAN+rVV10": {"on_each_member's_sign": {"agree": 2, "disagree": 0}, "on_each_pair's_order": {"agree": 0, "disagree": 0, "too_close_to_tell": 1}, "mean_difference": 0.295, "mean_absolute_difference_as_percent_of_the_mean_size": 9.4, "mean_absolute_difference_in_changes_between_members_as_percent_of_their_mean_size": 25.0}, "CCSD(T) on a cluster against r²SCAN+rVV10": {"on_each_member's_sign": {"agree": 2, "disagree": 0}, "on_each_pair's_order": {"agree": 0, "disagree": 0, "too_close_to_tell": 1}, "mean_difference": 0.235, "mean_absolute_difference_as_percent_of_the_mean_size": 7.5, "mean_absolute_difference_in_changes_between_members_as_percent_of_their_mean_size": 25.0}, "RPBE against r²SCAN+rVV10": {"on_each_member's_sign": {"agree": 2, "disagree": 0}, "on_each_pair's_order": {"agree": 1, "disagree": 0}, "mean_difference": 0.475, "mean_absolute_difference_as_percent_of_the_mean_size": 15.2, "mean_absolute_difference_in_changes_between_members_as_percent_of_their_mean_size": 175.0}}}]}